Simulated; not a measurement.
{"formula": "Sr5V3O12Br", "space_group": "P6_3/m", "property": "spin–orbit splittings at the band edges", "method": {"name": "r²SCAN with spin–orbit coupling", "program": "dft", "known_error": "In our tests on 11 semiconductors with no atom heavier than tellurium, r²SCAN's split-off energies were typically 5% under the measured ones (in Carrier and Wei, arXiv:cond-mat/0403409), while its gaps are usually too narrow, and its spin splittings have had only one test against measurement (Sakano et al., arXiv:1205.3005)."}, "notes": ["The bands, and so the gap, were made self-consistent with spin–orbit coupling, with no atom moved.", "The crystal has an inversion, which with time reversal keeps every level twofold, so no band's spins are split.", "Coordinates of k are in the reciprocal axes of the conventional cell.", "The remaining notes are on the crystal's structure and ground state.", "In our tests on thirteen oxides of pentavalent V, the gap in r²SCAN was from 13% narrower than the measured one to 30% wider, and more often wider."], "caution": "Some of these results are doubtful; see the notes after them.", "values": {"r²SCAN_gap_without_the_coupling_eV": 4.25, "r²SCAN_gap_with_the_coupling_eV": 4.21, "valence_top_at": "Γ", "conduction_bottom_at": "near k = (0, 0, 0.25)", "valence_spin_splitting_meV": 0, "valence_spin_splitting_coefficient_α_eV_Å": 0, "conduction_spin_splitting_meV": 0, "conduction_spin_splitting_coefficient_α_eV_Å": 0}, "structure": {"cell": {"a": 10.353, "c": 7.271}, "sites": [["Sr", "4f", "1/3", "2/3", 0.0035], ["Sr", "6h", 0.2611, 0.005, 0.25], ["V", "6h", 0.4103, 0.3744, 0.25], ["O", "6h", 0.1531, 0.6598, 0.25], ["O", "6h", 0.532, 0.1343, 0.25], ["O", "12i", 0.0964, 0.3568, 0.5627], ["Br", "2b", 0, 0, 0]], "relaxed_in": "r²SCAN", "starting_structure": "a calculated one from the Materials Project"}, "ground_state": {"method": "r²SCAN", "program": "dft", "energy_above_hull_meV_per_atom": 0, "magnetic_order": "none"}, "notes_on_the_results": {"notes": ["Without the coupling, the valence edge at Γ has three levels within 142 meV. With it, the second pair of levels there lies 111 meV lower than the first, and the third 231 meV lower. The closest fit to one threefold level has a split-off energy of 145 meV. That doesn't count as a value, since without the coupling another level lies only 71 meV beyond them, and may be among those pairs.", "Without the coupling, the conduction edge isn't a threefold level that lies clear of the other bands, so it gets no split-off energy."]}, "run_times": {"this_property": ["r²SCAN+SOC single point with band energies (42 atoms, 36 k-points, with a search for the band edges over many further k-points): 44 s on 16 vCPUs (AMD EPYC)."]}}